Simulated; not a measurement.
{"property": "capture of carriers at a defect's level", "host": "rhombohedral LaAlO₃", "formula": "LaAlO3", "space_group": "R-3c", "defect": "Co on a site of Al", "symbol": "Co_Al", "level": "(-1/-2)", "series": ["Capture at the levels of Co_Al in rhombohedral LaAlO₃", "Capture at the (-1/-2) level of Co_Al in rhombohedral LaAlO₃, alone and with a neighbouring defect", "Capture at the (-1/-2) level of defects on a site of Al in rhombohedral LaAlO₃", "Capture at the (-1/-2) level of Co on a cation's site, in several hosts"], "method": "Every value is calculated by DFT, and not measured, in our plane-wave PAW DFT code. Each is under its method's name: the screened hybrid HSE06; DD-r²SCAN, which is r²SCAN with a share of 1/ε∞ = 0.226 of unscreened exact exchange; the middle-range hybrid HISS; or plain r²SCAN, whose gap is too narrow. The cell has 160 sites, on r²SCAN's lattice, with one mean-value k-point and smooth cutoffs centred on 510 eV (HSE06 and HISS) and 540 eV (DD-r²SCAN and r²SCAN). Each charge's start came from a search of many sites, shapes and spins in r²SCAN and HSE06. HSE06 relaxed those starts. To find two states that a downhill path joins, one charge's structure is then given the other charge and relaxed. Each method relaxed both states at those spins, and followed each along the line through the minima, with closed shells kept unpolarised. Lower electronic states were searched for at both minima's structures, and not at the other points. The points take a looser SCF tolerance than the default, which moved a test's energy by under 0.2 meV. Where the carrier leaves its orbital on the defect, the difference of the two curves is extended as a straight line. Levels have Kumagai and Oba's correction (Phys. Rev. B 89, 195205), and count from that method's own band edges. The ions beyond the cell are added, as a second vibration that a point charge displaces, to the relaxation energies, Huang–Rhys factors, light, barriers and cross-sections. Cross-sections follow Alkauskas, Yan and Van de Walle (Phys. Rev. B 90, 075202), on each method's anharmonic curves. All take HSE06's electron–phonon coupling with the bands within 26 meV of the edge, uncorrected for the cell's charge, and a point charge's Sommerfeld factor at HSE06's harmonic mean mass. That analysis is by our own code. There is no spin–orbit coupling, dispersion term, vibrational entropy or narrowing of the gap by vibrations.", "lab_check": {"result": "This kind missed most of the marks that were set before it was compared with measurements. Only its levels passed. The figures are HSE06's, mostly for Si, Ge and GaN, and no gate oxide or silicon nitride was checked.", "levels": "Passed in HSE06 and DD-r²SCAN, and missed in the other two. 55 of 57 were found, and missed by 0.13 eV on average (10% of the gap), and by up to 0.67. DD-r²SCAN's missed by 0.13, HISS's by 0.18 and r²SCAN's by 0.28. Differences within a host missed by 0.14 eV, which is 90% of their mean size, though those over 0.2 eV had the right sign in 93% of pairs. The only three in oxides (Ga₂O₃ and ZnO) were all about 0.4 eV too shallow (34 to 71% of their depth). HSE06's gaps of GaN and AlN are 8% too narrow, and the other hybrids' 5 to 16% too wide. Oxides' gaps may be further off.", "relaxation_energies": "Missed. 20 were too large by 0.17 eV on average (53% of the measured mean), as an offset and not a factor, and the other hybrids' were larger still. In GaN about 0.07 eV of that comes from how the measured ones are defined. Changes within a host were good to 28%, and those over 0.1 eV had the right sign in 96% of pairs. Ten phonon energies were 37% too low, largely as they leave out the ions beyond the cell.", "light": "Missed. All 16 energies were too low, by 0.45 eV on average (17%; DD-r²SCAN's missed by 12% and HISS's by 11%) and by up to 1.3 in ZnO, though changes over 0.2 eV within a host all had the right sign. Ten widths in GaN were within 11% on average, but their order was unreliable.", "cross_sections": "Missed badly. 30 of 44 got a value. The 16 that release under three times their relaxation energy were off by a median factor of 10, and by up to 10⁵. The other 14 were off by a median factor of about 6,000, and by up to 10¹⁰ or more, nearly all too low, as were all 7 at attractive centres.", "barriers": "Missed. The cross-sections' own had a value for only 11, which missed by 0.02 eV on average, or as much as their size. Of the 16 classical barriers on the curves, 8 were under 0.1 eV, and the rest were 0.12 to 2.3 eV. So a high barrier or a small cross-section here doesn't show that the real capture is slow."}, "known_error": "A random sample, of 69 levels of 25 defects, was repeated in HSE06 in a cell about twice as large, at one k-point. In gaps over 2 eV the levels moved by 0.3% of the gap on average, the relaxation energies by 1.5% of their mean and the barriers by 5% of theirs. In narrower gaps those were 1.3%, 7% and 27%, the last mostly in a few cases. Cross-sections typically moved under twofold, but at worst by over 10⁵ (in Ge). By the later, fuller set of those repeats, about one in nine distances between the minima, and one in seven Huang–Rhys factors, moved by 10% or more. Searching 26 crossings in all coordinates changed their barriers by about 20% of their mean, and lowered 5 by over 0.1 eV. In a small cell, VASP's HSE06 repeated 172 sums of the two relaxation energies to 0.3% of their mean in the wider gaps, and to 0.5% in the narrower. In one more it ended in another electronic state, and was 55% higher. A barrier that rests on an extended curve is rough. Searching 47 defects again, with three times the random moves, found a state that was over 0.1 eV lower at 5 of their 154 stable charges (3%), all in oxides.", "definitions": "Q is the mass-weighted distance along the straight line from the higher charge's minimum (x = 0) to the lower's (x = 1). A charge's relaxation energy is its energy at the other's structure above its own minimum. Its phonon energy is from the cell's curvature along Q about that minimum, and its Huang–Rhys factor counts the phonons in its relaxation. A barrier on the curves is the least classical energy at which the two states meet, with the carrier at its band's edge. Tunnelling or a crossing off the line can make a real activation energy far lower, and a repulsive centre's field adds to it. Marcus's is (released − λ)²/4λ, for the mean relaxation energy λ, where the two are within twofold. A capture is inverted if it releases more than the final charge's relaxation energy. Light's energies are vertical ones, between the level and that band's edge. They're given where they lie in the gap and both charges keep the carrier on the defect, and don't show that it glows. A width is at half height, for a Gaussian. It takes one vibration along the line for all those in the cell, and so is narrower than they would give wherever soft and stiff ones both take part. A cross-section is for direct capture by many phonons alone, into one final structure, and is the coefficient over √(3kT/m), with the density-of-states mass. It leaves out capture through excited or hydrogen-like states, other vibrations, Auger capture and light, so a real one can be far larger. The carrier is taken to be in its band, though many oxides trap holes by themselves. A host's atom between the sites, with an empty site beside it, has sometimes just swung aside by about 1 Å, with its bonds whole. A small v is a vacancy.", "notes_with_values_in_HSE06_unless_they_name_another_method": ["Some of these results are doubtful; see the notes after them."], "band_gap_eV": {"HSE06": 5.47, "DD-r²SCAN": 6.24, "HISS": 6.16, "r²SCAN": 4.39}, "level_above_valence_band_eV": {"HSE06": 5.18, "DD-r²SCAN": 5.83, "HISS": 5.9, "r²SCAN": 3.96}, "distance_between_the_minima_u½Å": {"HSE06": 2.26, "DD-r²SCAN": 2.21, "HISS": 2.24, "r²SCAN": 1.97}, "longest_move_of_an_atom_Å": {"HSE06": 0.08, "DD-r²SCAN": 0.08, "HISS": 0.08, "r²SCAN": 0.07}, "part_of_each_relaxation_energy_from_ions_beyond_the_cell_eV": 0.33, "states": [{"charge": -1, "net_spin_μB": 3, "structure_in_HSE06": "One Co lies on a 6-fold site of Al, with 6 O at 2.02 to 2.03 Å.", "relaxation_energy_eV": {"HSE06": 0.97, "DD-r²SCAN": 1.0, "HISS": 1.05, "r²SCAN": 0.81}, "phonon_energy_meV": {"HSE06": 32, "DD-r²SCAN": 34, "HISS": 35, "r²SCAN": 32}, "Huang_Rhys_factor": {"HSE06": 24.0, "DD-r²SCAN": 24.0, "HISS": 25.0, "r²SCAN": 19.0}}, {"charge": -2, "net_spin_μB": 2, "structure_in_HSE06": "One Co lies on a 6-fold site of Al, with 6 O at 2.08 Å.", "relaxation_energy_eV": {"HSE06": 0.92, "DD-r²SCAN": 0.95, "HISS": 1.01, "r²SCAN": 0.75}, "phonon_energy_meV": {"HSE06": 31, "DD-r²SCAN": 33, "HISS": 34, "r²SCAN": 31}, "Huang_Rhys_factor": {"HSE06": 23.0, "DD-r²SCAN": 23.0, "HISS": 24.0, "r²SCAN": 18.0}}], "electron_capture": {"reaction": "Co_Al(-1) + e⁻ → Co_Al(-2)", "centre": "repulsive", "energy_released_eV": {"HSE06": 0.29, "DD-r²SCAN": 0.41, "HISS": 0.26, "r²SCAN": 0.43}, "barrier_on_the_curves_eV": {"DD-r²SCAN": 0.08, "r²SCAN": 0.04}, "Marcus's_barrier_eV": {"HSE06": 0.11, "DD-r²SCAN": 0.08, "HISS": 0.14, "r²SCAN": 0.04}, "absorbed_light_that_frees_the_carrier_eV": {"HSE06": 1.26, "DD-r²SCAN": 1.41, "HISS": 1.31, "r²SCAN": 1.24}, "doubts_on_the_cross_section": "The coupling is that of one of several orbitals of nearly the same energy, so the carrier's own may differ. With the coupling at Co_Al(-1) instead, HSE06 gives 4.2e-19 cm².", "direct_multiphonon_cross_section_at_300_K_cm²": {"HSE06": 2.5e-20, "DD-r²SCAN": 8.8e-20, "HISS": 6.7e-21, "r²SCAN": 4.2e-19}, "its_range_among_the_hybrids_in_decades": 1.1, "in_HSE06": {"coupling_eV_per_u½Å": 0.0014, "coupling_taken_at": "Co_Al(-2)", "Sommerfeld_factor_at_300_K": 0.12, "coefficient_at_300_K_cm³_per_s": 3.8e-13, "cross_section_cm²": {"150 K": 3.4e-21, "450 K": 6.8e-20}, "its_activation_energy_near_300_K_eV": 0.07}}, "hole_capture": {"reaction": "Co_Al(-2) + h⁺ → Co_Al(-1)", "centre": "attractive", "energy_released_eV": {"HSE06": 5.18, "DD-r²SCAN": 5.83, "HISS": 5.9, "r²SCAN": 3.96}, "barrier_on_the_curves_eV": {"HSE06": "over 2.5", "DD-r²SCAN": "over 2.5", "HISS": "over 2.5", "r²SCAN": "over 2.5"}, "Marcus's_barrier_eV": {"HSE06": "over 2.5", "DD-r²SCAN": "over 2.5", "HISS": "over 2.5", "r²SCAN": "over 2.5"}, "emitted_light_eV": {"HSE06": 4.2, "DD-r²SCAN": 4.83, "HISS": 4.85, "r²SCAN": 3.14}, "its_width_at_0_K_eV": {"HSE06": 0.51, "DD-r²SCAN": 0.52, "HISS": 0.53, "r²SCAN": 0.48}, "doubts_on_the_cross_section": "In HSE06 the capture releases over three times its relaxation energy, where one vibration gives far too little, and other routes usually take over. The coupling along the line is very weak, as it is where symmetry forbids it, so other vibrations, or a band just past the edge, may carry the capture. An attractive centre often captures much faster through its hydrogen-like states.", "direct_multiphonon_cross_section_at_300_K_cm²": {"HSE06": "under 1e-24", "DD-r²SCAN": "under 1e-24", "HISS": "under 1e-24", "r²SCAN": "under 1e-24"}, "in_HSE06": {"coupling_eV_per_u½Å": 0.0021, "coupling_taken_at": "Co_Al(-1)", "Sommerfeld_factor_at_300_K": 15.0}}, "agreement_between_methods": {"the_level_lies": {"in the gap's upper half": "HSE06, DD-r²SCAN, HISS and r²SCAN"}, "the_lower_barrier_on_the_curves_is": {"the electron's": "HSE06, DD-r²SCAN, HISS and r²SCAN"}, "the_electron's_capture_is": {"not inverted": "HSE06, DD-r²SCAN, HISS and r²SCAN"}, "the_hole's_capture_is": {"inverted": "HSE06, DD-r²SCAN, HISS and r²SCAN"}, "range_of_λ_among_the_hybrids_as_percent_of_its_mean": 9}, "atoms_in_HSE06": {"orbital_that_takes_the_carrier": "By Löwdin's projections at x = 0.5 and one k-point, which can make like atoms differ, it has 88% on Co1 (mostly d), and 0% on the half of the atoms that is furthest from the defect.", "bonds_and_near_distances_that_change_most_Å_from_-1_to_-2": ["La1–O8 2.731 → 2.814", "La2–O7 2.731 → 2.814", "La2–O11 2.738 → 2.816", "La1–O12 2.738 → 2.816", "La2–O9 2.739 → 2.812", "La1–O10 2.739 → 2.812"], "columns": "atom | place at x = 0, in Å from the defect's middle | move to x = 1, in Å | moments at x = 0 and 1, in μB | Bader charges likewise", "about_those_places": "The cell is periodic, and some of these atoms lie nearer to each other, or to the defect's middle, by their images in the next cell than by these places."}, "curves_in_HSE06": {"columns": "x | Q in u½Å | the cell's energy in eV above its own minimum, of Co_Al(-1) | of Co_Al(-2). Brackets mark a point that the curve leaves out, as one charge's electrons are changing their state there or before it, and a dash one that wasn't obtained.", "points": ["-2.01 | -4.54 | 2.601 | –", "-1.47 | -3.33 | 1.401 | –", "-0.96 | -2.18 | 0.600 | –", "-0.47 | -1.06 | 0.140 | (0.774)", "0.00 | 0.00 | 0.000 | 0.594", "0.25 | 0.57 | 0.040 | 0.336", "0.50 | 1.13 | 0.161 | 0.150", "0.75 | 1.70 | 0.362 | 0.038", "1.00 | 2.26 | 0.643 | 0.000", "1.48 | 3.36 | 1.413 | 0.142", "1.99 | 4.51 | 2.548 | 0.602", "2.51 | 5.69 | 4.038 | 1.401", "3.06 | 6.92 | 5.960 | 2.600"]}, "host_crystal": {"primitive_cell_Å": ["-2.6844 1.5498 4.3704", "-2.6844 -1.5498 -4.3704", "0.0000 -3.0997 4.3704"], "supercell_matrix": [[-1, 1, -1], [-1, 1, 3], [3, 1, -1]], "nearest_image_Å": 13.1, "means_over_directions_in_r²SCAN": {"optical_permittivity": 4.42, "static_permittivity": 27.1, "mean_longitudinal_optical_phonon_meV": 78}, "masses_of_one_band_and_valley_in_HSE06": {"electron": {"density_of_states": 0.57, "harmonic_mean": 0.56}, "hole": {"density_of_states": 2.6, "harmonic_mean": 1.6}}}, "notes_on_the_results": {"notes_with_values_in_HSE06_unless_they_name_another_method": ["At the other charge's structure Co_Al(-2) has a lower electronic state than the one whose values are given: by 0.07 eV in DD-r²SCAN (net spin 2 μB)."]}, "run_times": ["HSE06 relaxation and search for lower electronic states in our DFT code, 3 runs (160 atoms): 32 to 76 s each on one H100.", "HSE06 in our DFT code: both charges' relaxations, the points of both curves, and the searches for lower electronic states (160 atoms): 323 s on one H100.", "HSE06 relaxation of the perfect supercell, and band edges in the primitive cell, in our DFT code (160 atoms): 13 s on one H100.", "HSE06 electron–phonon couplings with the band edges in our DFT code (160 atoms): 227 s on one H100.", "DD-r²SCAN in our DFT code: both charges' relaxations, the points of both curves, and the searches for lower electronic states (160 atoms): 534 s on one H100.", "DD-r²SCAN relaxation of the perfect supercell, and band edges in the primitive cell, in our DFT code (160 atoms): 14 s on one H100.", "HISS in our DFT code: both charges' relaxations, the points of both curves, and the searches for lower electronic states (160 atoms): 461 s on one H100.", "HISS relaxation of the perfect supercell, and band edges in the primitive cell, in our DFT code (160 atoms): 25 s on one H100.", "r²SCAN in our DFT code: both charges' relaxations, the points of both curves, and the searches for lower electronic states (160 atoms): 2,009 s on 32 vCPUs (AMD EPYC 9755).", "r²SCAN relaxation of the perfect supercell, and band edges in the primitive cell, in our DFT code (160 atoms): 40 s on 32 vCPUs (Intel Xeon)."]}